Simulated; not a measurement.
{"formula": "FeTiV4O12", "space_group": "C2", "property": "effective masses", "method": {"name": "r²SCAN+U without spin–orbit coupling or phonons, as the bare bands' conductivity masses, averaged over each edge's carriers at 300 K", "program": "The DFT code and BoltzTraP2 26.3.1"}, "notes": ["A carrier's mass is the harmonic mean over directions.", "The distance to the next band is the least at one k-point, among the states within 0.1 eV of the edge.", "The moments are held in their order, which a real crystal may have lost at 300 K. Another order, even of nearly the same energy, can halve or double a heavy mass.", "Values are capped at 50 mₑ. A heavier mass is only rough, and the interpolation's noise can make it far too light.", "These masses can depend strongly on the U, and with the same U two codes differed by a quarter in one of our tests. Real carriers in such a crystal may hop as small polarons, which are left out.", "The remaining notes are on the crystal's structure and ground state.", "In our tests on oxides, the gap in r²SCAN with a U missed measured ones by 0.5 eV on average, and was about as often too wide as too narrow.", "r²SCAN+U can choose the wrong magnetic order, or give one to a crystal that really has none."], "caution": "Some of these results are doubtful; see the notes after them.", "values": {"electron_mass_mₑ": 4.8, "electron_masses_by_direction_mₑ": {"along a": 2.8, "along b": 4.5, "normal to the ab plane": 25}, "electron_density_of_states_mass_mₑ": 6.8, "effective_density_of_conduction_states_at_300_K_per_cm3": 4.5e+20, "distance_to_the_next_conduction_band_of_its_spin_eV": 0.02, "hole_mass_mₑ": "over 50", "hole_masses_by_direction_mₑ": {"at 14° from a": "over 50", "along b": "over 50", "at 14° from the normal to the ab plane": "over 50"}, "hole_density_of_states_mass_mₑ": 19, "effective_density_of_valence_states_at_300_K_per_cm3": 2.2e+21, "distance_to_the_next_valence_band_of_its_spin_eV": 0.21}, "structure": {"cell": {"a": 10.502, "b": 8.936, "c": 5.529, "beta": 108.79}, "sites": [["Fe", "2a", 0, -0.0052, 0], ["Ti", "2b", 0, 0.1675, 0.5], ["V", "4c", 0.2166, 0.6889, 0.0477], ["V", "4c", 0.2191, 0.4819, 0.5706], ["O", "4c", 0.1027, 0.0229, 0.3898], ["O", "4c", 0.1105, 0.165, 0.8641], ["O", "4c", 0.127, 0.3262, 0.468], ["O", "4c", 0.1504, 0.6238, 0.7399], ["O", "4c", 0.1614, 0.5897, 0.2529], ["O", "4c", 0.1823, 0.8766, 0.0723]], "relaxed_in": "r²SCAN+U (U = 2.5 eV on Fe, 1.4 eV on Ti and 1 eV on V)", "starting_structure": "a calculated one from the Alexandria database"}, "ground_state": {"method": "r²SCAN+U", "program": "dft", "energy_above_hull_meV_per_atom": 62, "magnetic_order": "antiferromagnetic", "kind_of_order_is_decided_in_this_method": false}, "notes_on_the_results": {"notes": ["Holes: 130 mₑ at 14° from a, 210 along b and 500 at 14° from the normal to the ab plane, with a harmonic mean of 210. Their density-of-states mass, with all bands and valleys, is 19.5 mₑ. At the edge's own wavevector, the next band of its spin lies 0.24 eV lower. Among the states within 0.1 eV of the edge, that vertical distance falls to about 0.21 eV.", "The magnetic cell is twice as large as the crystal's primitive cell. That folds the bands, so the next band can be the same one, brought from another wavevector.", "The remaining notes are on the crystal's structure and ground state.", "The magnetic order is undecided, since the lowest states are too close to rank with confidence.", "The gap depends on the order: in r²SCAN+U and on the same k-points, another state, with a net moment of 6.0 μB per formula unit, has a gap that is 0.12 eV narrower."], "on_the_method": {"known_error": "We have no test on magnets or on bands as narrow as its electrons' and holes', whose masses depend strongly on the functional and the U, and whose real carriers often hop as small polarons."}}, "run_times": {"this_property": ["r²SCAN+U single point with band energies, 6 runs (36 atoms, 98 k-points, spin-polarised): from 78 s (bands at 1 k-point) to 7.1 min (bands at 320 k-points) on 16 vCPUs (AMD EPYC), summing to 26 min.", "BoltzTraP2, band interpolation and Boltzmann transport (36 atoms, 18 bands, 516 irreducible k-points): 6 s on 4 vCPUs (AMD EPYC).", "Together these used 7.0 vCPU-hours."]}}